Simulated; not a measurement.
{"what": "The least recoil energy that knocks AlBr₂ off a surface, as in sputtering and in the ion step of plasma atomic layer etching", "surface": "a rearranged form of amorphous Al₂O₃ with OH, then modified (OH replaced by Br: 6 in the cell, or 5.4 per nm²)", "kick": "It's given to the group AlBr₂, led by its Al, along the outward normal. All its atoms get the same velocity, whereas a real collision usually hits one. Of a recoil of the Al alone, only 14% would be the motion of the group as a whole, so its threshold could be quite different.", "series": "Other records change the material, its ending, the modifier, its coverage, the kicked atoms or the angle.", "method": "Born–Oppenheimer molecular dynamics in plane-wave PAW DFT, with r²SCAN in VASP, a cutoff of 400 eV and no dipole correction. It has Γ alone, Gaussian smearing of 0.08 eV, whose free energy it follows, and the PAW files Al, Br, H and O.", "search": "The kicked atoms are given one common velocity, and the rest start still, at 0 K. Velocity Verlet moves them on VASP's forces, with no thermostat and a time step that keeps each move under about 0.1 Å. As bonds stretch, the electrons are solved again from spin-polarised starts, and a lower state is taken. A trial near the threshold then goes back to about where that state became the lower. The energy that it still gains is added to the outward motion of the kicked atoms and their ligands. A trial ends once the leading atom has turned back, or has come clear, with whatever it carries, by 2.5 Å more than the covalent radii's sum and at least 4 Å, or by 0.8 Å less once it's over the whole slab and pulled by under 0.2 eV/Å. One that does neither in 1.6 ps or 700 steps, or that nears the slab's next image, counts as not leaving. One that is clear counts as leaving if it has energy to spare. That is its kinetic energy along the normal, less the binding that remains and the numerical drift of the total energy, of which a hot molecule, or one with atoms that weren't kicked, is charged only its rise's share. The binding comes from the slab and the fragment calculated apart, each neutral and as it stands. Kicks are tried until one that takes it off and one that doesn't lie within 6%. That assumes that a stronger kick never does less, which can fail where the atom runs into others or can take them with it. Where that seemed likely, a weaker kick was tried too.", "limits": "This is one site and one direction, and counts only the first flight. What leaves is taken to be neutral, and the electrons stay in their lowest state that was found. Their total spin is free to change, which a real flight may be too quick for, and would then cost more. There are no vibrations, which would spread the threshold, and no spin–orbit coupling, which would lower it for a heavy open-shell atom. It isn't the ion energy at which sputtering begins, since an ion passes on only part of its energy, and that has to be turned outwards.", "check_against_measurements": "Three thresholds in r²SCAN were checked against electron-beam damage. A threshold's largest part is the energy to free an atom, which was checked by 24 elements' cohesive energies, without zero-point or spin–orbit terms. In r²SCAN those are a mean of 0.36 eV (6%) off, and the differences between elements 0.51 eV (25%), of which 94% have the right sign. The three thresholds meet the marks that were set beforehand, and those differences miss theirs, of 20%. Neither check has a surface of this sort, so it's unchecked.", "slab": "Al₃₆Br₆H₈O₅₅, over 111 Å². The slab was cut from a glass that the learned potential PET-MAD-S 1.6 quenched from the melt, and that r²SCAN+rVV10 relaxed to zero stress. Its lower part is held, and carries three split water molecules. That potential placed the water, and annealed the slab, and r²SCAN+rVV10 then chose among several forms. This is one patch of 1.1 nm² of one glass, whose sites differ from each other and from other patches'. All that, and any count in its name, describes the surface as it was first made. A further search with nothing added, on learned potentials and then in DFT, found a rearranged form, which is the start here. Its energy against the first, in eV a cell, is -0.96 in r²SCAN+rVV10, -0.97 in RPBE and -1.06 in rev-vdW-DF2. Back bonds broken: 7 Al–O. New ones: 8 Al–O. It has 2 fewer OH and 1 more H₂O. Some H has gone into the slab, down to 3.7 Å under its top cation. A real surface needn't have this form. The modified layer is the lowest, in r²SCAN+rVV10 in our DFT code, of those that learned potentials proposed after 6,169 trial structures. A plasma leaves a layer that is less ordered, and often thicker. Its lattice is r²SCAN+rVV10's, from our DFT code. Its free atoms were relaxed in r²SCAN in VASP, to a largest force of 0.02 eV/Å.", "threshold_in_r²SCAN": {"eV": 41.5, "between_eV": [40.32, 42.59], "found": "as the middle of those two kicks, to within 2.7%", "the_Al_leaves_just_above_it_as": "AlBr₂", "ratio_to_the_frozen_removal_energy": 5.26}, "doubts": ["Some of these results are doubtful; see the notes after them."], "the_kicked_atoms": {"about": "In r²SCAN, before the kick. Bonds are judged by distance, up to 1.25 times the covalent radii's sum, but none is counted between a compound's cations, and only one for an H on a non-metal. Bader's charges scatter by about 0.1 e between like atoms.", "kicked_mass_Da": 186.8, "depth_of_the_Al_under_the_highest_atom_Å": 1.94, "bonds_to_the_rest_Å": {"Al–O": [1.78, 1.82]}, "bonds_within_the_group_Å": {"Al–Br": [2.24, 2.35]}, "Bader_charges_e": {"the_kicked_Al": 2.39, "the_whole_group": 0.86, "mean_of_the_atoms_that_hold_it": {"O": -1.67}}, "the_slab's_gap_on_these_k_points_eV": 3.45}, "frozen_removal_energy": {"about": "The energy to take the kicked atoms far away with every atom frozen, theirs and the slab's, as single points on the r²SCAN structure. The slab and the free atoms are each neutral, and each the lowest that a few starting spins led to. The other methods start from r²SCAN's electronic states, and only rVV10 has long-range dispersion. Nothing relaxes, so it's more than a desorption energy.", "eV": {"r²SCAN": 7.88, "r²SCAN+rVV10": 8.3, "PBEsol": 7.55, "RPBE": 6.26, "HSE06": 7.81}, "the_methods": "agree that it costs energy", "spread_eV": 2.04, "spread_%_of_r²SCAN's": 25.9, "moments_in_r²SCAN_μB": {"free AlBr₂": 1, "the slab that is left": 0.99}}, "trials_in_r²SCAN": [{"kick_eV": 11.34, "outcome": "the Al turned back", "after_fs": 598, "steps_calculated": 399, "highest_rise_of_the_group's_centre_Å": 4.55, "drift_of_the_total_energy_%_of_the_kick": 5.3}, {"kick_eV": 14.18, "outcome": "the Al turned back", "after_fs": 408, "steps_calculated": 272, "highest_rise_of_the_group's_centre_Å": 5.49, "drift_of_the_total_energy_%_of_the_kick": 3.6}, {"kick_eV": 17.73, "outcome": "the Al turned back", "after_fs": 372, "steps_calculated": 248, "highest_rise_of_the_group's_centre_Å": 6.22, "drift_of_the_total_energy_%_of_the_kick": 3.4}, {"kick_eV": 27.48, "outcome": "the Al turned back", "kicked_atoms_that_tore_off_the_Al": ["Br₂"], "others_that_flew_clear_and_were_taken_out": ["Br₂, with 9.59 eV along the normal"], "after_fs": 243, "steps_calculated": 164, "highest_rise_of_the_group's_centre_Å": 6.61, "gained_by_changes_of_spin_state_eV": 0.01, "drift_of_the_total_energy_%_of_the_kick": 1.3}, {"kick_eV": 34.21, "outcome": "the Al turned back", "kicked_atoms_that_tore_off_the_Al": ["Br₂"], "others_that_flew_clear_and_were_taken_out": ["Br₂, with 14.7 eV along the normal"], "after_fs": 219, "steps_calculated": 152, "highest_rise_of_the_group's_centre_Å": 6.66, "gained_by_changes_of_spin_state_eV": 0.01, "drift_of_the_total_energy_%_of_the_kick": 1.1}, {"kick_eV": 38.17, "outcome": "the Al turned back", "kicked_atoms_that_tore_off_the_Al": ["Br₂"], "others_that_flew_clear_and_were_taken_out": ["Br₂, with 18.12 eV along the normal"], "after_fs": 225, "steps_calculated": 157, "highest_rise_of_the_group's_centre_Å": 6.71, "gained_by_changes_of_spin_state_eV": 0.01, "drift_of_the_total_energy_%_of_the_kick": 1.2}, {"kick_eV": 40.32, "outcome": "the Al turned back", "kicked_atoms_that_tore_off_the_Al": ["Br₂"], "others_that_flew_clear_and_were_taken_out": ["Br₂, with 20.28 eV along the normal"], "after_fs": 142, "steps_calculated": 100, "highest_rise_of_the_group's_centre_Å": 7.07, "gained_by_changes_of_spin_state_eV": 0.02, "drift_of_the_total_energy_%_of_the_kick": 0.4}, {"kick_eV": 42.59, "outcome": "AlBr₂ leaves", "after_fs": 111, "steps_calculated": 80, "highest_rise_of_the_group's_centre_Å": 6.4, "kinetic_energy_along_the_normal_eV": 27.11, "binding_that_remains_eV": 0.18, "spare_eV": 26.91, "gained_by_changes_of_spin_state_eV": 0.04, "drift_of_the_total_energy_%_of_the_kick": 0.1}], "the_slowest_flight_that_left": {"about": "In r²SCAN, after the kick of 42.59 eV. The rise, the kinetic energy and the pull are along the normal, for the centre of mass of the kicked atoms with any ligands that hung on them, less any that have broken away. Their moment is that within the PAW spheres, which hold only part of it.", "columns": ["fs", "rise_Å", "kinetic_energy_eV", "the_cell's_potential_energy_eV", "pull_back_eV_per_Å", "moment_μB"], "rows": [[8.09, 0.53, 41.27, 1.26, 3.94, 0.0], [16.3, 1.06, 39.02, 3.07, 4.29, 0.0], [24.58, 1.58, 36.93, 4.6, 3.75, 0.0], [31.57, 2.01, 35.43, 5.72, 3.34, 0.0], [40.05, 2.51, 33.79, 7.03, 3.19, 0.0], [48.66, 3.02, 32.17, 8.2, 3.27, 0.0], [57.4, 3.51, 30.52, 9.5, 3.35, 0.0], [66.29, 4.01, 28.88, 10.92, 3.27, 0.0], [76.78, 4.57, 27.83, 11.96, 1.23, 0.14], [85.78, 5.05, 27.31, 12.73, 0.87, 0.23], [94.78, 5.53, 27.16, 12.93, 0.06, 0.71], [103.78, 6.01, 27.13, 12.93, 0.06, 0.73]], "hardest_pull_eV_per_Å": 4.36, "at_a_rise_of_Å": 0.89, "as_AlBr₂_comes_clear": {"angle_from_the_normal_deg": 6, "kinetic_energy_of_its_sideways_motion_eV": 0.26, "kinetic_energy_of_its_rotation_and_vibration_eV": 0.74, "kinetic_energy_of_the_slab_eV": 1.56, "largest_move_of_an_atom_of_the_slab_Å": 2.1}}, "tests_of_the_method": {"The frozen removal energy in r²SCAN on a shifted 2×2 mesh": {"eV": 7.9, "difference_eV": 0.02, "difference_%": 0.3}}, "structure": {"about": "In Å, with atoms counted from 0.", "cell": [[10.363, 0.0, 0.0], [-0.074, 10.699, 0.0], [0.0, 0.0, 26.2]], "symbols": ["Al", "Al", "O", "O", "O", "Al", "O", "Al", "O", "O", "O", "Al", "O", "O", "O", "Al", "O", "Al", "Al", "Al", "Al", "O", "O", "O", "O", "Al", "O", "O", "O", "Al", "O", "Al", "O", "Al", "Al", "O", "O", "O", "O", "Al", "O", "O", "Al", "O", "H", "H", "O", "H", "H", "O", "H", "H", "Al", "Al", "O", "O", "O", "O", "O", "Al", "O", "O", "Al", "Al", "O", "O", "Al", "O", "Al", "O", "Al", "Al", "O", "Al", "O", "O", "Al", "O", "O", "Al", "Al", "O", "Al", "O", "O", "O", "Al", "O", "O", "Al", "Al", "O", "O", "Al", "Al", "O", "O", "Br", "H", "Br", "Br", "Br", "Br", "H", "Br"], "positions": [[1.776, 5.05, 4.104], [1.059, 2.227, 4.485], [7.309, 9.059, 3.923], [9.895, 2.857, 3.856], [2.843, 6.349, 4.106], [8.641, 10.293, 4.097], [2.407, 3.369, 4.13], [9.449, 4.684, 4.081], [7.394, 1.112, 4.008], [9.609, 8.793, 4.656], [0.419, 4.942, 5.326], [3.141, 7.388, 5.432], [5.21, 2.731, 4.013], [3.776, 9.044, 5.201], [1.708, 0.529, 4.281], [8.071, 7.672, 4.858], [9.387, 0.712, 5.424], [8.473, 2.212, 4.85], [3.864, 3.176, 5.336], [5.698, 9.097, 4.78], [2.936, 10.63, 5.5], [1.593, 7.613, 6.329], [4.031, 1.361, 5.509], [7.882, 4.029, 4.639], [8.667, 6.339, 3.703], [10.305, 8.272, 6.16], [9.011, 7.104, 6.36], [6.329, 7.542, 5.528], [4.096, 6.629, 6.674], [0.954, 4.024, 6.782], [0.801, 2.328, 6.245], [0.226, 0.58, 6.739], [2.728, 4.054, 6.619], [5.694, 1.061, 4.626], [6.879, 4.149, 6.114], [1.936, 10.629, 6.955], [9.971, 9.604, 7.252], [5.972, 10.427, 5.972], [5.134, 4.168, 6.174], [5.875, 6.843, 7.183], [7.274, 5.504, 7.122], [7.605, 2.534, 6.503], [4.009, 4.947, 7.604], [0.467, 5.129, 2.828], [0.559, 4.656, 2.0], [9.216, 6.821, 3.071], [5.081, 10.394, 3.52], [5.632, 10.403, 2.731], [5.85, 3.325, 3.611], [9.748, 10.666, 2.761], [9.607, 0.713, 2.198], [1.074, 0.032, 3.696], [8.896, 5.883, 7.689], [1.958, 7.339, 8.029], [10.005, 4.428, 7.896], [5.265, 5.84, 8.578], [2.357, 5.739, 8.386], [9.839, 1.336, 8.243], [0.318, 7.485, 8.685], [5.938, 10.043, 7.628], [2.474, 1.455, 9.427], [3.646, 4.009, 9.339], [9.47, 4.206, 9.791], [2.618, 10.42, 8.705], [8.697, 5.889, 9.452], [2.78, 8.578, 9.008], [10.067, 9.151, 8.928], [6.358, 8.411, 8.237], [8.128, 1.88, 8.069], [0.61, 5.223, 10.399], [6.903, 3.12, 10.756], [0.644, 1.331, 9.64], [4.502, 10.543, 8.645], [5.161, 5.894, 10.298], [0.883, 10.287, 9.56], [7.903, 3.125, 9.262], [3.669, 2.528, 10.207], [8.795, 8.561, 9.913], [8.978, 6.733, 11.878], [7.072, 8.418, 9.973], [2.745, 8.033, 10.728], [7.014, 0.543, 8.495], [9.243, 2.695, 12.091], [3.463, 6.409, 10.762], [6.422, 7.054, 10.843], [-0.106, 2.569, 10.604], [2.345, 5.108, 10.044], [6.039, 4.611, 11.107], [1.027, 7.819, 11.214], [5.794, 0.449, 9.83], [7.42, 10.784, 12.256], [5.367, 2.021, 10.395], [6.605, 9.989, 10.832], [9.99, 6.829, 10.352], [7.434, 5.722, 11.787], [8.455, 4.17, 11.449], [7.692, 1.782, 11.76], [2.782, 3.348, 12.184], [0.669, 8.542, 11.765], [6.863, 5.804, 14.023], [9.694, 10.302, 12.589], [6.329, 10.478, 14.193], [9.989, 2.923, 14.191], [9.33, 6.792, 12.773], [3.54, 9.782, 11.953]], "held_atoms": [0, 1, 2, 3, 4, 5, 6, 7, 8, 9, 10, 11, 12, 13, 14, 15, 16, 17, 18, 19, 20, 21, 22, 23, 24, 25, 26, 27, 28, 29, 30, 31, 32, 33, 34, 35, 36, 37, 38, 39, 40, 41, 42, 43, 44, 45, 46, 47, 48, 49, 50, 51], "kicked_atoms": [90, 100, 101], "direction_of_the_kick": [0, 0, 1], "moves_of_over_0.2_Å_by_the_end_of_the_trial_at_42.59_eV": {"Al 62": [-0.05, -0.2, 0.24], "O 64": [0.01, -0.23, 0.12], "O 69": [-0.01, -0.26, 0.05], "Al 70": [-0.22, 0.14, -0.17], "O 78": [0.09, -0.39, 0.06], "Al 82": [-0.16, -0.26, 0.49], "O 85": [-0.27, -0.4, 0.38], "O 87": [-0.2, 0.0, 0.1], "Al 90": [1.18, 1.39, 5.67], "O 92": [-0.31, -0.32, -0.19], "O 95": [-0.38, -0.45, 0.24], "O 96": [0.55, -0.38, 1.99], "H 98": [0.09, -0.32, 0.22], "Br 100": [-0.46, -0.03, 6.82], "Br 101": [0.19, 0.38, 6.24], "Br 102": [0.28, 0.2, 0.32], "H 103": [0.04, -0.29, 0.07]}}, "notes_on_the_results": {"doubts": ["A kick of 27.48 eV already tears Br₂ off the Al, which stays. So the kick that the Al needs doesn't show how strongly it's held."]}, "run_times": ["r²SCAN relaxation in VASP (105 atoms): 592 s on 32 vCPUs (Intel Xeon).", "single point in VASP (r²SCAN), 5 runs (102 to 105 atoms): 56 to 838 s each on 32 vCPUs (AMD EPYC, Intel Xeon).", "single points of a free atom or molecule in VASP, in several spin states (r²SCAN), 2 runs (3 atoms): 52 to 100 s each on 16 vCPUs (AMD EPYC, Intel Xeon).", "a leg of a r²SCAN trajectory in VASP, 19 runs (105 atoms): 376 to 4,834 s each on 32 vCPUs (AMD EPYC).", "single points in VASP (r²SCAN, r²SCAN+rVV10, PBEsol, RPBE), 2 runs (102 to 105 atoms): 123 to 412 s each on 32 vCPUs (AMD EPYC).", "single points of a free atom or molecule in VASP, in several spin states (r²SCAN, r²SCAN+rVV10, PBEsol, RPBE) (3 atoms): 67 s on 16 vCPUs (Intel Xeon).", "r²SCAN single point in VASP, with Bader's charges by critic2 (105 atoms): 155 s on 32 vCPUs (Intel Xeon).", "single points in VASP (r²SCAN, HSE06), 2 runs (102 to 105 atoms): 448 to 730 s each on 32 vCPUs (AMD EPYC).", "single points of a free atom or molecule in VASP, in several spin states (r²SCAN, HSE06) (3 atoms): 147 s on 16 vCPUs (Intel Xeon)."]}